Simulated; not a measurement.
{"material": "amorphous SiO₂/largely crystalline HfO₂ with an oxide layer of 75% Ti and 25% Tb", "family": "dipole layers between amorphous silica and largely crystalline hafnia", "design": {"dopant": "Tb", "codopant": "Ti", "share": 75}, "added_cations_1e14_per_cm2": {"Tb": 1.81, "Ti": 5.44}, "method": "Learned potentials made this structure. NEP89 quenched the two films, and PET-MAD relaxed them, and then, with every mass set to 25 u, melted the middle of the stack at 5000 K, held it at 3200 K for 4.5 ps, cooled it to 1400 K in 9 ps and then to 100 K, and relaxed it. r²SCAN in our DFT code at 500 eV (PAW, Γ point, dipole correction) then relaxed it for up to 12 steps, towards 0.12 eV/Å. Atoms tagged 0 stayed where the potentials put them, and those tagged 2 moved as one body. The undoped stacks' and crystalline oxides' values were calculated beforehand in our DFT code, with the same PAW files. A threshold shift is the vacuum step of a blank, which is the same stack with a layer of HfO₂, less this stack's. The learned potential is poor for open 4f shells, so it melted Y in place of Tb, and only the DFT relaxation tells the two apart. There Tb is trivalent, with its 4f electrons held in the core, so their levels are left out of the gap.", "check_against_measurements": "This method missed its check: for six elements, differences between mean shifts were 0.32 V off, where 0.25 was allowed and predicting no change gives 0.44. That supports a large change's direction, and not its size. The other quantities are unchecked. No measured shift was compared for Tb. Measured with Ti alone, in other stacks: about +0.25 V for 1 nm of its oxide (Maeng et al., Applied Physics Letters 96, 082905, 2010).", "limits": "There is no silicon channel, gate metal or fixed charge, and the layer was put at the interface by hand. The potentials have no explicit long-range electrostatics. PET-MAD's energies favour large dipoles more than r²SCAN's do, so it probably exaggerates differences between layers. The slab's free faces can set its gap. The melt's height is fixed by an assumed volume for each oxide, which the added thickness mostly repeats.", "note": "This is one small glass. Its step scatters from glass to glass by 0.6 to 1.2 V, depending on the layer, so only the mean of many is a prediction. A state's shares are as our DFT code divides it among the atoms, and another division would give other shares.", "caution": "Some of these results are doubtful; see the notes after them.", "zero_of_the_shifts": "The blank only adds HfO₂ to HfO₂, which should shift nothing, yet its vacuum step lies 0.26 ± 0.05 V from that of the stack with no layer, for an unknown cause. So the zero of these shifts is unsure by about that much, and those from the blank were mostly more negative than the measured ones. This layer's mean shift is negative from the blank and positive from the stack with no layer, so the calculation doesn't show which way it moves a threshold.", "threshold_shift_of_all_cells_V": {"mean": -0.127, "standard_error": 0.06, "cells": 128, "mean_from_the_stack_with_no_layer": 0.138}, "r2SCAN": {"vacuum_step_hafnia_less_silica_eV": -1.498, "slab_gap_eV": 3.728, "highest_filled_state_shares": {"O": 0.95, "Si": 0.01, "Hf": 0.01, "Ti": 0.02, "Tb": 0.01}, "lowest_empty_state_shares": {"O": 0.19, "Si": 0.0, "Hf": 0.03, "Ti": 0.77, "Tb": 0.01}, "threshold_shift_V": 0.076, "largest_force_left_eV_per_angstrom": 0.117, "dopants": {"Tb": {"effective_coordination_number": 6.05, "oxygen_bond_angstrom": 2.316, "share_of_its_oxygens_on_Si": 0.18, "share_of_its_oxygens_on_Hf": 0.55}, "Ti": {"effective_coordination_number": 4.19, "oxygen_bond_angstrom": 1.857, "share_of_its_oxygens_on_Si": 0.24, "share_of_its_oxygens_on_Hf": 0.52}}, "Si_O_Si_bridges": 45, "oxygens_on_one_Si": 6, "O_O_bonds": 0}, "structure_from_the_learned_potentials": {"cell_angstrom": [10.5, 10.5, 29.0], "elements": "O O Si O O O O O O Si Si O Si Si Si O O O Si O O O Si O O O Si Si O O Si O O O Si O Si O O Si O O O O O Si O Si O Si Si O O Si Si Si O O O O O Si O O O O Si Si O O O O Hf Hf O Hf O O Hf O Hf O O Hf Hf O Hf O Hf O O O O O O Hf O O O O O Hf O Hf O O Hf Hf O O Hf O O O O O O O O O Hf O O O O Hf O O Hf Hf Hf O O Hf O Hf Hf O O O O O Hf O O O Ti O Tb O O O O Ti O Ti O Ti O O O O O Ti Ti Tb O", "tags": "10000100011111010100010000011110100100011101110110011100100100010010101011121212111122212122221111112211112121212221212212112212111122222222112211111111111111111111111", "positions_angstrom": [[5.138, 4.426, 10.133], [2.27, 1.735, 8.38], [4.449, 5.534, 6.182], [8.019, 7.15, 5.19], [8.524, 3.012, 6.414], [10.076, 5.182, 10.379], [5.318, 6.712, 5.441], [0.569, 9.319, 8.63], [6.514, 10.289, 7.68], [3.048, 0.802, 9.54], [1.16, 6.971, 12.339], [5.936, 8.47, 9.748], [1.436, 2.725, 11.045], [8.632, 6.957, 12.838], [6.81, 8.898, 8.497], [8.297, 0.682, 18.22], [5.598, 1.404, 5.817], [8.335, 9.063, 9.113], [6.651, 0.181, 6.082], [6.735, 7.722, 7.387], [9.37, 0.597, 7.833], [3.48, 0.279, 12.841], [8.494, 4.187, 7.527], [1.124, 5.967, 8.305], [9.398, 8.479, 6.88], [2.342, 7.92, 7.158], [1.857, 1.486, 6.792], [9.441, 3.689, 10.191], [4.47, 0.785, 10.364], [1.335, 5.664, 13.337], [7.725, 4.051, 12.533], [7.057, 4.287, 8.227], [3.666, 4.833, 12.364], [2.818, 5.676, 6.088], [5.484, 4.293, 8.572], [2.691, 4.212, 14.847], [4.62, 2.615, 6.314], [8.17, 0.663, 5.645], [8.886, 5.684, 7.11], [6.058, 8.049, 11.31], [10.132, 7.475, 12.46], [5.131, 6.738, 11.468], [1.88, 10.378, 6.56], [2.206, 8.089, 12.834], [10.349, 2.533, 10.84], [1.094, 5.437, 9.835], [4.791, 5.529, 7.777], [2.428, 4.396, 13.286], [5.922, 1.346, 12.542], [1.972, 9.331, 7.793], [1.638, 6.504, 6.838], [8.043, 3.553, 10.994], [2.068, 1.28, 10.75], [5.034, 5.136, 11.587], [9.27, 1.555, 6.51], [6.573, 7.714, 5.768], [1.637, 6.592, 10.83], [0.367, 1.914, 6.233], [4.869, 4.063, 5.582], [7.895, 2.998, 13.79], [4.868, 2.918, 7.916], [9.285, 6.987, 6.228], [3.149, 9.836, 8.785], [6.201, 4.568, 12.528], [9.59, 3.572, 8.555], [6.321, 9.27, 5.295], [4.841, 0.344, 11.92], [9.541, 9.507, 8.136], [8.249, 7.26, 14.372], [3.066, 2.214, 5.995], [1.879, 4.014, 10.093], [0.346, 6.641, 5.837], [4.914, 4.349, 19.691], [8.397, 4.473, 19.589], [10.037, 0.641, 20.162], [3.144, 0.81, 22.273], [6.616, 0.671, 20.12], [8.394, 9.902, 21.794], [5.076, 9.858, 19.721], [6.643, 7.497, 23.808], [9.996, 1.787, 18.083], [5.392, 0.27, 17.897], [10.206, 3.377, 19.482], [6.677, 1.913, 18.157], [10.144, 6.058, 22.284], [3.14, 4.684, 23.758], [8.398, 3.393, 23.381], [10.272, 8.627, 19.881], [4.896, 8.645, 23.379], [2.078, 8.664, 18.269], [1.396, 7.174, 21.992], [4.893, 1.929, 21.988], [4.895, 7.176, 21.99], [3.142, 9.934, 23.741], [8.374, 5.909, 18.105], [8.432, 9.772, 19.685], [6.654, 3.291, 19.73], [0.183, 10.315, 17.647], [8.32, 3.246, 17.857], [6.685, 8.62, 20.053], [10.143, 7.496, 23.807], [3.144, 6.057, 22.285], [10.057, 5.821, 20.154], [1.404, 4.47, 19.659], [4.807, 3.042, 17.856], [3.144, 6.281, 16.42], [6.643, 6.06, 22.282], [1.15, 9.207, 16.39], [10.148, 2.244, 23.801], [4.727, 8.274, 18.463], [8.394, 8.648, 23.379], [6.575, 7.246, 16.565], [8.399, 4.652, 21.802], [1.398, 1.928, 21.982], [1.39, 9.9, 21.794], [1.474, 1.51, 18.801], [6.646, 9.94, 23.751], [3.226, 0.164, 20.109], [4.9, 9.901, 21.795], [10.149, 4.686, 23.759], [1.286, 10.097, 19.598], [3.144, 2.24, 23.808], [6.682, 5.801, 20.146], [1.249, 5.985, 18.292], [4.89, 4.65, 21.802], [4.894, 3.393, 23.383], [8.676, 5.332, 12.75], [6.645, 4.687, 23.753], [3.22, 6.918, 18.257], [6.608, 7.203, 18.571], [10.018, 7.189, 18.534], [3.161, 5.871, 20.085], [8.393, 7.177, 21.99], [10.146, 0.809, 22.275], [6.644, 2.246, 23.804], [1.394, 8.644, 23.379], [6.644, 0.811, 22.276], [3.147, 7.494, 23.81], [10.144, 9.938, 23.75], [8.396, 1.928, 21.988], [8.354, 8.358, 18.237], [3.138, 3.299, 19.799], [1.397, 3.393, 23.38], [1.394, 4.649, 21.799], [1.929, 3.712, 17.51], [7.553, 7.651, 11.821], [4.387, 10.282, 16.369], [5.003, 5.672, 18.183], [4.692, 4.627, 16.053], [0.149, 7.51, 16.521], [5.382, 0.249, 15.05], [5.424, 9.315, 12.068], [3.151, 9.039, 15.559], [7.904, 6.256, 15.879], [1.734, 3.122, 12.584], [6.158, 1.879, 14.335], [1.001, 9.978, 14.533], [8.508, 3.308, 15.77], [9.954, 2.295, 16.135], [9.456, 4.946, 15.787], [4.95, 3.016, 14.606], [3.101, 1.005, 16.696], [7.032, 2.053, 16.098], [2.558, 9.562, 13.798], [2.922, 2.336, 18.031], [1.158, 5.328, 16.003], [6.902, 4.788, 15.661]]}, "structure_after_r2SCAN": {"cell_angstrom": [10.5, 10.5, 29.0], "elements": "O O Si O O O O O O Si Si O Si Si Si O O O Si O O O Si O O O Si Si O O Si O O O Si O Si O O Si O O O O O Si O Si O Si Si O O Si Si Si O O O O O Si O O O O Si Si O O O O Hf Hf O Hf O O Hf O Hf O O Hf Hf O Hf O Hf O O O O O O Hf O O O O O Hf O Hf O O Hf Hf O O Hf O O O O O O O O O Hf O O O O Hf O O Hf Hf Hf O O Hf O Hf Hf O O O O O Hf O O O Ti O Tb O O O O Ti O Ti O Ti O O O O O Ti Ti Tb O", "tags": "10000100011111010100010000011110100100011101110110011100100100010010101011121212111122212122221111112211112121212221212212112212111122222222112211111111111111111111111", "positions_angstrom": [[5.126, 4.515, 10.122], [2.27, 1.735, 8.38], [4.449, 5.534, 6.182], [8.019, 7.15, 5.19], [8.524, 3.012, 6.414], [10.129, 5.232, 10.36], [5.318, 6.712, 5.441], [0.569, 9.319, 8.63], [6.514, 10.289, 7.68], [3.041, 0.817, 9.533], [1.193, 7.126, 12.228], [5.862, 8.546, 9.704], [1.456, 2.765, 11.057], [8.671, 7.19, 12.682], [6.81, 8.898, 8.497], [8.306, 1.209, 18.076], [5.598, 1.404, 5.817], [8.331, 9.055, 9.11], [6.651, 0.181, 6.082], [6.735, 7.722, 7.387], [9.37, 0.597, 7.833], [3.55, 0.508, 12.781], [8.494, 4.187, 7.527], [1.124, 5.967, 8.305], [9.398, 8.479, 6.88], [2.342, 7.92, 7.158], [1.857, 1.486, 6.792], [9.471, 3.753, 10.181], [4.484, 0.895, 10.305], [1.314, 5.821, 13.239], [7.747, 4.291, 12.445], [7.057, 4.287, 8.227], [3.662, 4.97, 12.329], [2.818, 5.676, 6.088], [5.484, 4.293, 8.572], [2.684, 4.47, 14.809], [4.62, 2.615, 6.314], [8.17, 0.663, 5.645], [8.886, 5.684, 7.11], [6.022, 8.192, 11.27], [10.166, 7.66, 12.236], [5.074, 6.9, 11.468], [1.88, 10.378, 6.56], [2.203, 8.262, 12.76], [10.359, 2.619, 10.893], [1.148, 5.468, 9.831], [4.791, 5.529, 7.777], [2.417, 4.546, 13.243], [5.965, 1.579, 12.454], [1.972, 9.331, 7.793], [1.638, 6.504, 6.838], [8.052, 3.704, 10.95], [2.046, 1.297, 10.743], [5.016, 5.292, 11.542], [9.27, 1.555, 6.51], [6.573, 7.714, 5.768], [1.718, 6.664, 10.76], [0.367, 1.914, 6.233], [4.869, 4.063, 5.582], [7.938, 3.275, 13.711], [4.868, 2.918, 7.916], [9.285, 6.987, 6.228], [3.149, 9.836, 8.785], [6.223, 4.788, 12.466], [9.59, 3.572, 8.555], [6.321, 9.27, 5.295], [4.908, 0.533, 11.865], [9.541, 9.507, 8.136], [8.342, 7.622, 14.195], [3.066, 2.214, 5.995], [1.915, 4.038, 10.087], [0.346, 6.641, 5.837], [4.923, 4.9, 19.516], [8.406, 5.019, 19.418], [10.044, 1.177, 19.98], [3.151, 1.375, 22.09], [6.606, 1.218, 19.95], [8.401, 10.466, 21.611], [5.082, 10.385, 19.542], [6.65, 8.062, 23.624], [10.001, 2.315, 17.966], [5.397, 0.819, 17.757], [10.218, 3.93, 19.342], [6.682, 2.437, 18.032], [10.15, 6.622, 22.101], [3.147, 5.248, 23.575], [8.404, 3.958, 23.198], [10.276, 9.163, 19.7], [4.902, 9.209, 23.195], [2.066, 9.178, 18.088], [1.402, 7.738, 21.809], [4.899, 2.493, 21.804], [4.901, 7.741, 21.806], [3.149, 10.499, 23.558], [8.382, 6.43, 17.914], [8.44, 10.294, 19.512], [6.661, 3.852, 19.577], [0.189, 10.855, 17.487], [8.333, 3.761, 17.708], [6.675, 9.155, 19.856], [10.149, 8.061, 23.624], [3.151, 6.622, 22.101], [10.06, 6.379, 19.97], [1.421, 5.013, 19.488], [4.814, 3.578, 17.703], [3.152, 6.737, 16.208], [6.65, 6.625, 22.098], [1.108, 9.724, 16.218], [10.155, 2.808, 23.618], [4.714, 8.833, 18.219], [8.401, 9.212, 23.196], [6.594, 7.722, 16.361], [8.406, 5.217, 21.618], [1.405, 2.492, 21.799], [1.396, 10.464, 21.611], [1.48, 2.033, 18.657], [6.653, 10.504, 23.567], [3.234, 0.693, 19.919], [4.906, 10.465, 21.612], [10.156, 5.25, 23.575], [1.299, 10.616, 19.418], [3.151, 2.805, 23.624], [6.682, 6.362, 19.956], [1.264, 6.512, 18.105], [4.896, 5.214, 21.619], [4.9, 3.958, 23.199], [8.696, 5.568, 12.66], [6.651, 5.251, 23.569], [3.224, 7.433, 18.022], [6.607, 7.741, 18.364], [10.023, 7.724, 18.351], [3.173, 6.428, 19.888], [8.399, 7.741, 21.807], [10.153, 1.373, 22.091], [6.651, 2.811, 23.62], [1.401, 9.208, 23.196], [6.651, 1.376, 22.092], [3.153, 8.058, 23.627], [10.15, 10.502, 23.566], [8.402, 2.492, 21.804], [8.355, 8.885, 18.066], [3.15, 3.835, 19.65], [1.404, 3.957, 23.197], [1.401, 5.213, 21.616], [1.902, 4.207, 17.409], [7.539, 7.799, 11.687], [4.368, 10.705, 16.287], [5.005, 6.208, 17.989], [4.712, 5.065, 15.865], [0.145, 8.02, 16.352], [5.42, 0.591, 14.992], [5.487, 9.504, 12.029], [3.109, 9.466, 15.454], [7.916, 6.683, 15.72], [1.78, 3.22, 12.582], [6.188, 2.193, 14.244], [0.994, 10.339, 14.307], [8.526, 3.739, 15.629], [9.987, 2.768, 16.004], [9.452, 5.387, 15.657], [4.974, 3.325, 14.493], [3.121, 1.485, 16.576], [7.056, 2.491, 15.989], [2.548, 9.802, 13.659], [2.933, 2.836, 17.903], [1.16, 5.755, 15.849], [6.919, 5.216, 15.477]]}, "notes_on_the_results": {"known_limit": "Where our DFT code holds a lanthanide's 4f shell in the core, it uses pslibrary's PAW files with an added f projector. That projector was set by agreement with VASP, so a repeat in VASP isn't wholly independent. "}, "run_times": ["melt and quench of 2 cells with the learned potential PET-MAD, 64 runs (167 atoms): 2,082 to 5,155 s each on 4 vCPUs (AMD EPYC, Intel Xeon).", "r²SCAN relaxation in our DFT code, 128 runs (167 atoms): 120 to 1,335 s each on 16 vCPUs (AMD EPYC, Intel Xeon).", "HSE06 single point in our DFT code, 4 runs (167 atoms): 457 to 1,070 s each on 16 vCPUs (AMD EPYC, Intel Xeon)."]}